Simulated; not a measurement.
{"formula": "Sc2MgPt3", "space_group": "P4/mmm", "property": "Bader charges", "method": {"name": "r²SCAN, with Bader's analysis of the density", "program": "our DFT code", "known_error": "In our tests on over 100 crystals, our DFT code's and VASP's mean charges of an element differed by 0.01 e in the median, and by about 0.3 e at most, in perchlorates, where our DFT code's match a calculation with all the electrons."}, "notes": ["Sites are numbered by element in the order of the structure's list, and are given only where an element's atoms differ by 0.05 e or more.", "A Bader charge is not an oxidation state: in a salt it's usually smaller, and in an alloy it also counts how the atoms share the space.", "Our own script averages the atoms' charges, and gives any maximum of the density on a bond between two like atoms of a non-metal or metalloid to those atoms.", "Electrons between the atoms, as in an electride, count as an atom's unless the density has a maximum there.", "The values leave out spin–orbit coupling."], "values": {"mean_charges_e": {"Sc": 1.69, "Mg": 1.62, "Pt": -1.67}, "charges_of_unlike_sites_e": {"Pt1": -1.61, "Pt2": -1.7}, "mean_basin_volumes_Å3": {"Sc": 9.8, "Mg": 5.4, "Pt": 25.7}}, "structure": {"cell": {"a": 3.266, "c": 9.586}, "sites": [["Sc", "2g", 0, 0, 0.3265], ["Mg", "1a", 0, 0, 0], ["Pt", "1d", 0.5, 0.5, 0.5], ["Pt", "2h", 0.5, 0.5, 0.163]], "relaxed_in": "r²SCAN", "starting_structure": "a calculated one from the Alexandria database"}, "ground_state": {"method": "r²SCAN", "program": "our DFT code", "energy_above_hull_meV_per_atom": 10, "magnetic_order": "none"}, "run_times": {"this_property": ["Our DFT code, r²SCAN single point with Bader charges (6 atoms, 864 k-points): 13 s on 4 vCPUs (AMD EPYC)."]}}